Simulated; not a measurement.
{"formula": "Bi2SiO5", "space_group": "Cmc2_1", "property": "point defect", "of": {"defect": "P on Si's site"}, "method": {"name": "DD-RSH-CAM supercell at one k-point, with the atoms held where r²SCAN left them after a search in PBEsol, and corrected for its size", "program": "VASP 6.6.1, with our DFT code for the band gap and the permittivities, and pydefect 0.10.1 for the correction", "known_error": "Seventeen donors' levels were 0.19 eV from measured ones on average, but the six deeper than 0.1 eV were 0.4 off and the worst 1.7."}, "notes": ["Charges from +1 to −1 were calculated, in a supercell of 64 atoms whose images lie 9.7 Å apart. There, at one mean-value k-point, away from Γ, VASP relaxed ten defect structures with PBEsol, and then, with r²SCAN, the best at each charge that the defect held. A relaxation stops, often at its first step in the second functional, once it is predicted to gain under 4 meV more in the first or 8 meV in the second, and that gain is counted. One that runs out of steps may have up to 50 meV left. The size correction (after Kumagai and Oba) uses a static permittivity of 16 to 46 by axis.", "Only the nearest neighbours are listed, so longer bonds may be left out.", "In our tests on nine oxides of Zn, Cd or main-group metals, DD-RSH-CAM's gap was always wider than the measured one, by 0.7 eV on average. So this gap may be too wide, and levels may lie nearer one edge or both than is given.", "The remaining notes are on the crystal's structure and ground state.", "With spin–orbit coupling a gap in r²SCAN is usually too narrow, so it needn't be nearer the real one than the gap without."], "caution": "Some of these results are doubtful; see the notes after them.", "structure": {"cell": {"a": 15.236, "b": 5.49, "c": 5.34}, "sites": [["Bi", "8b", 0.1654, 0.2186, 0], ["Si", "4a", 0, 0.3223, 0.4382], ["O", "4a", 0, 0.4777, 0.7036], ["O", "8b", 0.0909, 0.1741, 0.4179], ["O", "8b", 0.2512, 0.4864, 0.2248]], "relaxed_in": "r²SCAN", "starting_structure": "a calculated one from the Materials Project"}, "values": {"host_band_gap_eV": 4.92, "stable_charges": [1, -1], "transition_levels": [{"charges": "+1/-1", "above_valence_band_eV": 4.75, "below_conduction_band_eV": 0.17}]}, "ground_state": {"method": "r²SCAN", "program": "our DFT code", "energy_above_hull_meV_per_atom": 11, "magnetic_order": "none"}, "notes_on_the_results": {"notes": ["VASP then ran DD-RSH-CAM on three of the defect's structures and on the perfect cell, with the atoms held. Those are the states that were stable in r²SCAN or might become so, and the hybrid hasn't tested any other charge. The valence-band top is the perfect cell's highest level, moved by r²SCAN's step from its k-point to the true top, and the gap of 4.9 eV is DD-RSH-CAM's by our DFT code. These values leave out spin–orbit coupling, which narrows the ground state's gap by 0.35 eV. DD-RSH-CAM's share of exact exchange falls from 100% at short range to 22% at long range, which is the inverse of the crystal's electronic permittivity, and is half way between at 0.4 Å.", "As the Fermi level rises through the gap, the defect's charge goes from +1 to −1. (+1/−1) lies 4.75 eV above the valence-band top and 0.17 eV below the conduction-band bottom. It takes more than one electron at once (negative U), and there the charge 0 lies 0.16 eV higher by a hydrogen-like estimate.", "Counting from the valence-band top, the study from r²SCAN's energies, in HSE06's gap of 4.0 eV, has (+1/−1) at 3.75 eV. That puts (+1/−1) 0.27 eV below HSE06's conduction-band bottom.", "At a charge of +1, it has 4 O at 1.51 to 1.59 Å, where Si had 4 O at 1.61 to 1.67 Å. At a charge of −1, it has 3 O at 1.58 to 1.69 Å, where Si had 4 O at 1.61 to 1.67 Å, and lies 0.9 Å off the site, and 2 O atoms have moved 0.9 to 1.1 Å off their sites.", "At a charge of −1, DD-RSH-CAM leaves a force of 1.1 eV/Å, net of any in the perfect cell, on an atom, so that state might gain up to some tenths of an eV by relaxing.", "The remaining notes are on the crystal's structure and ground state.", "Without spin–orbit coupling, a wide gap in r²SCAN of an oxide of Bi is typically within about 10% of the measured edge of absorption."]}, "run_times": {"this_property": ["Our DFT code, r²SCAN DFPT permittivity and Born charges with their ground state (16 atoms, 36 k-points, 36-point k-mesh for the density and further k-points of its own for the field's response): 14 s on 16 vCPUs (AMD EPYC).", "Our DFT code, RPA@r²SCAN dielectric matrix at one q-point with its ground state (16 atoms, 4 k-points, 932 empty bands, 150 eV screening cutoff): 20 s on 16 vCPUs (AMD EPYC).", "Our DFT code, DD-RSH-CAM single point (16 atoms, 24 k-points): 34 s on 16 vCPUs (AMD EPYC).", "Our DFT code, HSE06 single point (16 atoms, 24 k-points): 20 s on 16 vCPUs (AMD EPYC).", "Our DFT code, r²SCAN single point with band energies (16 atoms, 100 k-points, bands at 4 k-points): 19 s on 4 vCPUs (AMD EPYC).", "Our DFT code, r²SCAN DFPT Γ-point phonons, permittivity and Born charges with their ground state (16 atoms, 36 k-points, 36-point k-mesh for the density and further k-points of its own for the field's response): 72 s on 4 vCPUs (AMD EPYC 9R05).", "Our DFT code, r²SCAN DFPT Γ-point phonons with their ground state (16 atoms, 200 k-points): 54 s on 16 vCPUs (AMD EPYC).", "pydefect, finite-size charge corrections, 11 runs: 2 to 4 s each on 4 vCPUs, summing to 27 s.", "Its runs, timed or not, include those on the perfect crystal, and the semilocal search for the defect's structures."]}}